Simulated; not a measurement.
{"formula": "TiAl", "space_group": "P4/mmm", "property": "core-level shift in X-ray photoemission", "of": {"line": "Al 2p", "reference": "aluminium, in space group 225"}, "method": {"name": "r²SCAN without spin–orbit coupling, with a core electron lifted to the Fermi level on one atom in a supercell of 32 atoms, and the valence electrons relaxed (ΔSCF). Our own script subtracts the reference crystal's result", "program": "VASP 6.6.1", "known_error": "Our only tests on magnets were ten lines of Fe, Co, Ni, NiO, Co₃Sn₂S₂, CuBi₂O₄ and VN (to which r²SCAN gives moments), of which divalent Cu's lay 1.5 eV below the measured one, and the others from 0.7 below to 0.4 above, while in ionic oxides without moments most lines were about 1 eV too high."}, "notes": ["The spins were started in the crystal's antiferromagnetic order. The reference, aluminium, is calculated with no moments allowed, so any shift includes what the moments themselves do.", "A positive shift is a higher binding energy than the reference's. The initial-state part is from the level's depth in the ground state, and the screening part is positive where the hole is screened less well than in the reference. Satellites, vibrations and surfaces are left out.", "The level's depth is from the crystal's own cell, and the screening part from two runs of the supercell with the same settings, with the hole and without. There the hole's atom is a species of its own, and the others may have softer PAW files.", "The reference was calculated at its measured structure."], "caution": "The crystal's structure or ground state is in some doubt; see the notes after the results.", "structure": {"cell": {"a": 2.81, "c": 4.075}, "sites": [["Ti", "1a", 0, 0, 0], ["Al", "1d", 0.5, 0.5, 0.5]], "relaxed_in": "r²SCAN", "starting_structure": "a calculated one from the Materials Project"}, "values": {"binding_energy_from_the_fermi_level_eV": 71.69, "binding_energy_shift_eV": -1.01, "initial_state_part_eV": -1.22, "screening_part_eV": 0.21, "counted_from": "the Fermi level", "reference_counted_from": "the Fermi level"}, "ground_state": {"method": "r²SCAN", "program": "our DFT code", "energy_above_hull_meV_per_atom": 0, "magnetic_order": "antiferromagnetic", "kind_of_order_is_decided_in_this_method": false}, "notes_on_the_results": {"notes": ["The remaining notes are on the crystal's structure and ground state.", "The magnetic order is undecided, since the lowest states are too close to rank with confidence. Only some starts reach its moments, and DFT often gives such a metal moments that the real one lacks, so this one's may not be real."]}, "run_times": {"this_property": ["VASP, r²SCAN ground state with its core levels, 2 runs: 12 s (1 atom, 23×23×23 k-mesh) and 2.8 min (4 atoms, 3,200 k-points, spin-polarised) on 16 vCPUs.", "VASP, r²SCAN ΔSCF core-level binding energy from a ground state and a core-hole run, 2 runs: 77 s (27 atoms, 4×4×4 k-mesh) and 5.9 min (32 atoms, 75 k-points, spin-polarised) on 16 vCPUs (AMD EPYC).", "Together these used 2.7 vCPU-hours.", "Its runs, timed or not, include those on its reference."]}}